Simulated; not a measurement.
{"molecule": "SnMeBr3", "what": "The cross section and rate for the ionisation of tribromo(methyl)tin by electrons, with its polarisability, in the gas", "formula": "CH3Br3Sn", "ligands": {"Me": "methyl"}, "about": "Each species is calculated as one molecule in vacuum, in its lowest form found. Molecules are chosen to fill series, and some have never been made.", "series": ["The ions of MMeBr3, in the gas", "The ions of SnBr3X, in the gas", "The ions of SnMeX3, in the gas", "The ions of SnMe₄₋ₙBrₙ, in the gas", "The ions of SnMeBrₙ, in the gas"], "method": {"structure": "The lowest form found of the neutral, a singlet, from starts that the learned potential OrbMol-v2 proposed. It was relaxed in ωB97X-D3(BJ), in PySCF.", "cross_section": "The binary-encounter-Bethe (BEB) model of Kim and Rudd (Phys. Rev. A 50, 3954), a formula with no fitted constant, on the binding and kinetic energies of Hartree–Fock orbitals from PySCF 2.15.1. Those are in def2-TZVP. The level with the largest share (93%) of the orbital that ωB97X-D3(BJ)'s ion lacks is moved to ωB97M-V's vertical ionisation energy, as is any that lies above that, and the others keep Hartree–Fock's energies, which are often too deep. The rates depend strongly on those levels, so they're rougher than the peak. It's the total over all the ions that a collision gives, but leaves out excitation followed by autoionisation. Orbitals of like energies are listed together. Atoms beyond Ne have that basis uncontracted, and SBKJC core potentials, after Huo and Kim (Chem. Phys. Lett. 319, 576). Ionisation from those cores is left out.", "on_G₀W₀'s_levels": "The same sum, on ωB97X-D3(BJ)'s orbitals in that basis, with their binding energies from PySCF's G₀W₀ (density-fitted, by analytic continuation), and with no level moved. Each estimates a band of the photoelectron spectrum, without spin–orbit coupling, though beyond about 20 eV a real band often breaks up into satellites. Levels that DFT puts deeper than 40 eV only keep DFT's energies, and are marked so. A level's make-up is Löwdin's, in the free atoms' orbitals.", "dipole_and_polarisability": "ωB97M-V without its VV10 term, in PySCF, with all electrons in x2c-TZVPPall and diffuse functions. The polarisability is the electronic part alone, from the dipole in small static fields."}, "checks_against_measurements": ["On 13 measured peak cross sections of main-group molecules (etchants, CO2 and halides of Si, Ga, Ge and Sn), BEB on Hartree–Fock's levels is off by a mean of 1.54 Å² (20.6%), and it misses the limits that were set beforehand (20% in values, 50% in their differences, and 85% of those with the right sign). Its mean signed error is -9.8%, and its largest is 3.71 Å². Its differences between related molecules are 38% off, and 10 of the 11 that are clearly not zero have the right sign. On those 13, BEB on G₀W₀'s levels is off by 22.7%, and misses the limits too. On 7 more (alcohols, oxides of nitrogen and C2H2), which are too few to judge, the two are off by 12.5% and 20.6%, or 16.1% and 19.5% with a rough value for SiMe4.", "The rates, and the cross sections away from the peak, aren't checked.", "On 240 measured photoelectron bands up to 20 eV, of 50 small closed-shell molecules with no metal (matched in order), G₀W₀ is off by a mean of 0.24 eV (1.6%) and at most 1.0 eV, which passes the limit of 3% that was set beforehand. On 58 measured first bands of closed shells, many with heavy atoms, G₀W₀ is off by a mean of 0.15 eV (1.3%) and at most 0.5 eV, which passes the limit of 3% that was set beforehand. Radicals' aren't checked.", "On 16 measured polarisabilities (of hydrides, halides, three metallocenes and OsO4), ωB97M-V is off by a mean of 0.31 Å³ (3.6%), which passes the limit of 6% that was set beforehand, as do its trends. It had no case like this one, so this counts as unchecked."], "vertical_ionisation_energy_eV": {"ωB97M-V": 10.59, "PBE0-D3(BJ)": 10.13, "r²SCAN-D4": 9.89, "B2GP-PLYP-D3(BJ)": 10.4, "CCSD(T)": 10.58}, "Hartree–Fock_orbitals_[binding_eV,kinetic_eV,electrons]": [[11.3, 21.3, 2, "moved to the ionisation energy"], [11.4, 18.5, 6], [11.9, 17.4, 4], [13.3, 17.1, 6], [16.4, 25.3, 4], [17.6, 14.3, 2], [26.5, 31.9, 2], [28.0, 13.3, 4], [28.7, 12.1, 2], [306.4, 435.9, 2]], "BEB_cross_section_Å²": {"12 eV": 0.43, "15 eV": 3.13, "20 eV": 7.72, "30 eV": 13.4, "50 eV": 17.3, "70 eV": 17.6, "100 eV": 16.5, "200 eV": 12.4, "500 eV": 6.95, "1000 eV": 4.13}, "its_peak": {"eV": 64, "Å²": 17.7}, "BEB_rate_coefficient_for_Maxwellian_electrons_m³_per_s": {"kT = 2 eV": {"value": 4.2e-16, "with_the_methods'_highest_and_lowest_ionisation_energies": [4.2e-16, 4.7e-16]}, "kT = 3 eV": {"value": 3.9e-15, "with_the_methods'_highest_and_lowest_ionisation_energies": [3.9e-15, 4.2e-15]}, "kT = 5 eV": {"value": 2.6e-14, "with_the_methods'_highest_and_lowest_ionisation_energies": [2.6e-14, 2.8e-14]}, "kT = 10 eV": {"value": 1.3e-13, "with_the_methods'_highest_and_lowest_ionisation_energies": [1.3e-13, 1.4e-13]}}, "on_G₀W₀'s_levels": {"G₀W₀_levels_[binding_eV,kinetic_eV,electrons,make-up]": [[10.8, 18.7, 6, "99% Br 4p"], [10.8, 21.6, 2, "73% Br 4p, 23% C 2p"], [11.3, 17.5, 4, "99% Br 4p"], [12.6, 17.5, 6, "66% Br 4p"], [15.3, 25.4, 4, "58% C 2p, 34% H 1s"], [16.5, 14.6, 2, "37% Br 4p, 34% Sn 5s"], [23.3, 32.5, 2, "51% C 2s, 36% H 1s"], [24.1, 13.5, 4, "89% Br 4s"], [24.7, 12.0, 2, "80% Br 4s"], [280.4, 435.5, 2, "99% C 1s", "DFT's"]], "BEB_cross_section_Å²": {"12 eV": 0.866, "15 eV": 4.06, "20 eV": 9.13, "30 eV": 15.3, "50 eV": 19.3, "70 eV": 19.4, "100 eV": 18.1, "200 eV": 13.5, "500 eV": 7.5, "1000 eV": 4.45}, "its_peak": {"eV": 61, "Å²": 19.6}, "BEB_rate_coefficient_for_Maxwellian_electrons_m³_per_s": {"kT = 2 eV": 5.7e-16, "kT = 3 eV": 4.9e-15, "kT = 5 eV": 3.2e-14, "kT = 10 eV": 1.6e-13}, "agreement": "Its first level, at 10.75 eV, is within 1% of ωB97M-V's vertical ionisation energy without its spin–orbit shift. Its peak is 11% above that on Hartree–Fock's levels, and its rate at kT = 3 eV is 28% above theirs."}, "in_ωB97M-V": {"dipole_moment_D": 2.79, "mean_polarisability_Å³": 17.5}, "atoms_in_ωB97X-D3(BJ)_Å": "Sn 0.000 0.000 0.000; C 0.179 -1.455 -1.513; H 0.135 -2.443 -1.056; H -0.642 -1.330 -2.218; H 1.133 -1.317 -2.020; Br 0.049 2.259 -0.920; Br 1.822 -0.160 1.615; Br -2.091 -0.226 1.236", "run_times": ["ωB97X-D3(BJ) relaxations of a neutral species, with its vibrations, and its single points in four functionals and with spin–orbit coupling, and its ions at that structure, its Hartree–Fock orbitals and its dipole in small fields, in PySCF (8 atoms): 1,575 s on 8 vCPUs (AMD EPYC).", "ωB97X-D3(BJ) single points of a neutral and its cation, with the neutral's Hartree–Fock orbitals and G0W0 levels, in PySCF (8 atoms): 579 s on 8 vCPUs (AMD EPYC)."]}